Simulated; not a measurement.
{"formula": "Ba4Nb2TeO12", "space_group": "R3m", "property": "point defect", "of": {"defect": "Nb vacancy", "site": ["Nb", "3a", 0, 0, 0.2854]}, "method": {"name": "r²SCAN supercell at one k-point, searched from several starting structures in PBEsol, relaxed in VASP, given its energies by single points in our DFT code, corrected for its size, and set against HSE06's band edges", "program": "VASP 6.6.1 for the supercells' structures, with our DFT code for their energies, our DFT code for the band edges and the permittivity, and pydefect 0.10.1 for the correction", "known_error": "This sort of defect wasn't checked systematically, but donors' levels deeper than 0.1 eV were 0.4 eV from measured ones on average, and anion vacancies' 0.6 eV; formation energies were 0.5 eV off for Schottky and Frenkel pairs, nearly all in halides, and a like calculation of neutral oxygen vacancies was 0.8 eV off. All those tests but the oxygen vacancies' had VASP's energies for the supercells, and not our DFT code's. The cells weren't relaxed again in our DFT code, which would usually change the energies only slightly."}, "notes": ["The remaining notes are on the crystal's structure and ground state.", "In a wide-gap oxide of Ti, V, Nb, Ta, Mo or W, the gap in r²SCAN is typically 0 to 15% below the measured edge of absorption, by our tests."], "caution": "Some of these results are doubtful; see the notes after them.", "structure": {"cell": {"a": 5.793, "c": 28.393}, "sites": [["Ba", "3a", 0, 0, 0], ["Ba", "3a", 0, 0, 0.1478], ["Ba", "3a", 0, 0, 0.4228], ["Ba", "3a", 0, 0, 0.576], ["Nb", "3a", 0, 0, 0.2854], ["Nb", "3a", 0, 0, 0.8642], ["Te", "3a", 0, 0, 0.7063], ["O", "9b", 0.161, 0.839, 0.7402], ["O", "9b", 0.1695, 0.8305, 0.5023], ["O", "9b", 0.1711, 0.8289, 0.9172], ["O", "9b", 0.1721, 0.8279, 0.3299]], "relaxed_in": "r²SCAN", "starting_structure": "a guess, made by putting other elements into another crystal's structure, and relaxing or resizing it with learned potentials"}, "values": {"host_band_gap_eV": 4.43, "stable_charges": null, "transition_levels": [{"charges": "+1/0", "above_valence_band_eV": null, "below_conduction_band_eV": null}, {"charges": "0/-2", "above_valence_band_eV": null, "below_conduction_band_eV": null}, {"charges": "-2/-3", "above_valence_band_eV": null, "below_conduction_band_eV": null}, {"charges": "-3/-5", "above_valence_band_eV": null, "below_conduction_band_eV": null}], "formation_energy_with_fermi_level_at_valence_band_top_eV": {"+1": 4.45, "0": null, "-1": 6.92, "-2": 8.49, "-3": null, "-5": null}, "formation_energy_with_fermi_level_in_mid_gap_eV": null, "growth_for_these_energies": {"favours_the_defect": "most", "chemical_potentials_from_elements_at_0_K_eV": {"Nb": -8.29}, "in_equilibrium_with": ["O₂ gas at 1000 K and 1 bar", "solid Ba₅Nb₄O₁₅ from the Materials Project", "solid Ba₃Te₂O₉ from the Materials Project", "solid Ba₃TeO₆ (structure by analogy)"]}, "opposite_growth": {"chemical_potentials_from_elements_at_0_K_eV": {"Nb": -7.73}, "in_equilibrium_with": ["solid Ba₅Nb₄O₁₅ from the Materials Project", "solid Ba₃Te₂O₉ from the Materials Project", "solid BaTeO₃ from the Materials Project"], "adds_to_formation_energy_eV": 0.55}, "unpaired_electrons": {"+1": 0, "0": null, "-2": 1, "-3": 0, "-5": 0}}, "ground_state": {"method": "r²SCAN", "program": "our DFT code", "energy_above_hull_meV_per_atom": 1, "magnetic_order": "none"}, "notes_on_the_results": {"notes": ["Charges from +1 to −5 were calculated, in a supercell of 57 atoms whose images lie 10.0 Å apart. There, at one mean-value k-point, away from Γ, VASP relaxed 49 defect structures with PBEsol, and then, with r²SCAN, the best at each charge that the defect held. A relaxation stops, often at its first step in the second functional, once it is predicted to gain under 4 meV more in the first or 8 meV in the second, and that gain is counted. One that runs out of steps may have up to 50 meV left. The size correction (after Kumagai and Oba) uses a static permittivity of 17 to 35 by axis. Of two sites it is on the one that is lowest at a charge of −5, by 5.85 eV in PBEsol. Its other charges were started only there, and on another site its levels may differ.", "Aligned by the mean electrostatic potential, HSE06's valence-band top lies 0.80 eV below r²SCAN's, and its conduction-band bottom 0.33 eV above r²SCAN's, whose gap is 3.31 eV with the supercell's settings. These values leave out spin–orbit coupling, which narrows the ground state's gap by 0.02 eV. Unless it is said below, a deep level stays put while those edges move, so its depth changes by that edge's shift.", "The formation energies and levels are from single points in our DFT code with r²SCAN, at the same k-point, on the structures that VASP relaxed: the perfect cell's and the defect's at charges of +1, 0, −1, −2, −3, −4 and −5, and also as the trapped hole distorts it. The elements' energies are our DFT code's too, as the chemical potentials are. The structures, the spins, the orbitals that decide which states count and the relaxation that follows a capture are VASP's. So are r²SCAN's own gap and band edges above, and the energy by which the perfect crystal traps a carrier, which therefore compares only roughly with the energies here.", "At a charge of −5, its 6 nearest O (at first 1.90 to 2.14 Å away) move about 0.25 Å outwards. At a charge of −2, with one unpaired electron and 87% of the atoms' spin on two O, one O atom nearby moves 1.6 Å, and then has 1 O at 1.36 Å. At a charge of 0, with one unpaired electron and 86% of the atoms' spin on three O, one O atom nearby moves 1.6 Å, and then has 2 O at 1.36 Å. At a charge of +1, one O atom nearby moves 2.1 Å, into the empty site, and then has 1 O at 1.37 Å, while one other O atom moves 1.3 Å, and 4 atoms have between them formed 2 O–O bonds of 1.37 Å.", "At a charge of −3 it or the atoms near it can rearrange, but the best such structure that was found misses being stable by 0.48 eV where it comes nearest: one O atom nearby moves 2.1 Å, and then has 1 O at 1.46 Å.", "These energies put the crystal 1 meV per atom above its competing phases of other formulas, which is within the functional's error, so it is taken as level with them, which narrows the chemical potentials' range or fixes them.", "The following capture's numbers are only for information, and aren't settled, since the energy of one of its two charges isn't. At a charge of −2 the defect can capture an electron from the conduction-band bottom, which frees 2.32 eV. The atoms then move, and give 1.31 eV to phonons, so the emission peaks at 1.02 eV. Of that relaxation, 0.49 eV is the correction for the cell's size, mostly for the ions' polarisation beyond it. The motion and its forces are only those within the cell. By the forces that set off that motion, the phonons' mean energy is 75 meV, and so the Huang–Rhys factor is 17. That makes the band 0.74 eV wide at half its height in the cold, and 0.78 eV at 300 K. The two states' parabolas cross 0.20 eV up, which is the classical barrier to capture without light. Any error in HSE06's gap passes into these energies. This capture is at the level (−2/−3), 2.11 eV above the valence-band top and 2.32 eV below the conduction-band bottom. That isn't among the levels above, since the state at a charge of −3 misses being stable by 0.48 eV where it comes nearest. In that state, one O atom nearby moves 2.1 Å, and then has 1 O at 1.46 Å.", "At a charge of −3 or above, the vacancy's holes can bond the anions around it in many ways. So further starting structures brought those anions together, or moved one towards the empty site. The most promising new structures, if any, were also relaxed in r²SCAN, and count where it finds them clearly lower. A still lower one isn't ruled out. At a charge of −5 the correction for the cell's size is 1.7 eV. It takes the charge as a point, and hasn't been tested here at so high a charge, so what rests on that state is less sure than usual.", "The closed shell at a charge of −3 came out unstable beside a stable open one, from whose structure it wasn't started. So a lower form or spin of it may have been missed, and its energy and levels aren't settled. With the Fermi level at the valence-band top, Te on Nb's site and a distant vacancy of Te together cost 2.2 eV less by VASP, so there this vacancy may turn into such a pair.", "These numbers aren't settled, and are only for information. With the Fermi level at the valence-band top, the formation energy came out at 10.60 eV at a charge of −3.", "O₂ is taken as no richer than at 1000 K and 1 bar, and all else is at 0 K. With the Fermi level near enough to the conduction-band bottom its energy is below zero, so it would form until it had pushed the Fermi level back.", "The size correction reaches 1.7 eV, so the energy at a charge of −5 is less sure. By this method, the last hole at a charge of +1 is bound hardly more deeply, if at all, than one that traps itself in the perfect crystal, which gains 0.74 eV with its self-interaction avoided. So it may belong or pass to the host, and that charge may not be stable. Only the nearest neighbours are listed, so longer bonds may be left out. In such a compound of Nb, HSE06's gap may be too wide as well as too narrow, and the levels' depths err with it. The edges' error also passes into the formation energies of charged states, and of those with a shallow or localised carrier.", "Separate calculations, on this crystal or similar ones, suggest that, at a charge of 0 or −1, the vacancy may have a lower structure than this search found, in which an atom of another element has left its own site for the empty one. So the values that this is estimated to change most aren't given, and others may be off by some tenths of an eV. The other values and notes are for the structures that were found, which may persist behind a barrier that wasn't calculated.", "At one or more charges, the potentials at the distant atoms, on which the correction for the supercell's size is aligned, disagree among themselves. So that correction is unusually uncertain there, and the values that it's likeliest to spoil aren't given."]}, "run_times": {"this_property": ["Our DFT code, r²SCAN single point (19 atoms, 32 k-points): 12 s on 4 vCPUs (AMD EPYC).", "Our DFT code, HSE06 single point with band energies (19 atoms, 25 k-points, bands at 3 k-points): 44 s on 16 vCPUs (AMD EPYC).", "Our DFT code, r²SCAN single point with band energies (19 atoms, 64 k-points, bands at 4 k-points): 14 s on 4 vCPUs (AMD EPYC).", "Our DFT code, r²SCAN DFPT Γ-point phonons, permittivity and Born charges with their ground state (19 atoms, 32 k-points, further k-points of its own for the field's response): 43 s on 16 vCPUs (AMD EPYC).", "pydefect, finite-size charge corrections, 68 runs: 2 to 5 s each on 4 vCPUs, summing to 2.6 min.", "Our DFT code, r²SCAN single point, 9 runs (1 k-point): from 25 s (57 atoms) to 1.8 min (56 atoms, spin-polarised, charged cell) on 4 vCPUs (Intel Xeon), summing to 8.0 min.", "Our DFT code, r²SCAN single point with band energies (19 atoms, 64 k-points, bands at 13 k-points): 47 s on 4 vCPUs (Intel Xeon).", "Its runs, timed or not, include those on the perfect crystal, and any on an element, but not those behind its hull of competing phases."]}}